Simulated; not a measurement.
{"formula": "Zr2WO4(PO4)2", "space_group": "Pbcn", "property": "infrared spectrum", "method": {"name": "r²SCAN, from the harmonic vibrations at Γ and the Born charges", "program": "dft", "known_error": "In our tests of r²SCAN on 200 measured infrared and Raman lines of 41 crystals, half of the frequencies were within 1.6% and nine in ten within 7%, soft ones worst, but no intensity was compared with a measurement."}, "notes": ["By symmetry, the optical modes are 25Ag + 26B1g + 25B2g + 26B3g, seen in Raman spectra alone; 25B1u + 24B2u + 25B3u, seen in infrared spectra alone; and 25Au, seen in neither.", "Only a few kinds of bond are examined in naming a mode's motion, so it may also stretch others.", "The lines are at their harmonic, transverse frequencies. Stability away from Γ wasn't calculated. Intensities are areas, averaged over directions and for a mole of the formula as it's written. A relative one has the largest as 100, and is null where symmetry forbids the line. Brackets give the direction of the field that is absorbed. Only the main shares of the kinetic energy are given.", "The values leave out spin–orbit coupling.", "The remaining notes are on the crystal's structure and ground state.", "In a wide-gap oxide of Ti, V, Nb, Ta, Mo or W, the gap in r²SCAN is typically 0 to 15% below the measured edge of absorption, by our tests."], "caution": "Some of these results are doubtful; see the notes after them.", "values": {"infrared_active_lines": 74, "strongest_line_cm-1": 1017, "its_intensity_km_per_mol": 3571, "total_intensity_km_per_mol": 21833, "highest_polar_longitudinal_frequency_cm-1": 1217, "lines": [{"frequency_cm-1": 36, "symmetry": "B1g", "relative_intensity": null, "raman_active": true, "kinetic_energy": "O 74%, W 22%"}, {"frequency_cm-1": 50, "symmetry": "B3g", "relative_intensity": null, "raman_active": true, "kinetic_energy": "O 78%, W 19%"}, {"frequency_cm-1": 57, "symmetry": "B1u (∥ c)", "relative_intensity": 0, "raman_active": false, "kinetic_energy": "W 62%, O 30%"}, {"frequency_cm-1": 60, "symmetry": "Au", "relative_intensity": null, "raman_active": false, "kinetic_energy": "W 46%, Zr 26%, O 25%"}, {"frequency_cm-1": 61, "symmetry": "B3u (∥ a)", "relative_intensity": 0, "raman_active": false, "kinetic_energy": "W 46%, O 26%, Zr 24%"}, {"frequency_cm-1": 63, "symmetry": "Ag", "relative_intensity": null, "raman_active": true, "kinetic_energy": "O 64%, W 27%"}, {"frequency_cm-1": 64, "symmetry": "B1g", "relative_intensity": null, "raman_active": true, "kinetic_energy": "O 52%, W 37%"}, {"frequency_cm-1": 68, "symmetry": "B3g", "relative_intensity": null, "raman_active": true, "kinetic_energy": "O 48%, Zr 25%, W 22%"}, {"frequency_cm-1": 68, "symmetry": "B1g", "relative_intensity": null, "raman_active": true, "kinetic_energy": "O 93%"}, {"frequency_cm-1": 73, "symmetry": "B2g", "relative_intensity": null, "raman_active": true, "kinetic_energy": "O 79%"}, {"frequency_cm-1": 74, "symmetry": "B3g", "relative_intensity": null, "raman_active": true, "kinetic_energy": "O 47%, W 39%"}, {"frequency_cm-1": 79, "symmetry": "Au", "relative_intensity": null, "raman_active": false, "kinetic_energy": "O 46%, Zr 41%"}, {"frequency_cm-1": 80, "symmetry": "B1u (∥ c)", "relative_intensity": 0, "raman_active": false, "kinetic_energy": "O 50%, Zr 29%, P 18%"}, {"frequency_cm-1": 83, "symmetry": "B3g", "relative_intensity": null, "raman_active": true, "kinetic_energy": "O 56%, Zr 27%"}, {"frequency_cm-1": 86, "symmetry": "B2g", "relative_intensity": null, "raman_active": true, "kinetic_energy": "O 74%"}, {"frequency_cm-1": 91, "symmetry": "Ag", "relative_intensity": null, "raman_active": true, "kinetic_energy": "Zr 45%, O 43%"}, {"frequency_cm-1": 93, "symmetry": "B3u (∥ a)", "relative_intensity": 0, "raman_active": false, "kinetic_energy": "O 49%, W 23%, Zr 19%"}, {"frequency_cm-1": 93, "symmetry": "B1g", "relative_intensity": null, "raman_active": true, "kinetic_energy": "W 34%, O 30%, Zr 25%"}, {"frequency_cm-1": 97, "symmetry": "B1u (∥ c)", "relative_intensity": 0, "raman_active": false, "kinetic_energy": "O 61%, W 21%"}, {"frequency_cm-1": 98, "symmetry": "B2g", "relative_intensity": null, "raman_active": true, "kinetic_energy": "O 50%, W 32%, Zr 17%"}, {"frequency_cm-1": 105, "symmetry": "B2u (∥ b)", "relative_intensity": 0, "raman_active": false, "kinetic_energy": "O 71%"}, {"frequency_cm-1": 110, "symmetry": "Ag", "relative_intensity": null, "raman_active": true, "kinetic_energy": "O 82%"}, {"frequency_cm-1": 113, "symmetry": "B3g", "relative_intensity": null, "raman_active": true, "kinetic_energy": "O 49%, Zr 22%, W 18%"}, {"frequency_cm-1": 114, "symmetry": "B3u (∥ a)", "relative_intensity": 0, "raman_active": false, "kinetic_energy": "O 54%, W 23%"}, {"frequency_cm-1": 119, "symmetry": "B1g", "relative_intensity": null, "raman_active": true, "kinetic_energy": "O 39%, Zr 27%, W 26%"}, {"frequency_cm-1": 126, "symmetry": "Ag", "relative_intensity": null, "raman_active": true, "kinetic_energy": "O 45%, Zr 39%"}, {"frequency_cm-1": 127, "symmetry": "B3u (∥ a)", "relative_intensity": 0, "raman_active": false, "kinetic_energy": "O 81%", "motion": "turns PO₄ groups"}, {"frequency_cm-1": 131, "symmetry": "Au", "relative_intensity": null, "raman_active": false, "kinetic_energy": "O 86%", "motion": "turns PO₄ groups"}, {"frequency_cm-1": 132, "symmetry": "B1g", "relative_intensity": null, "raman_active": true, "kinetic_energy": "O 70%, Zr 19%"}, {"frequency_cm-1": 133, "symmetry": "Ag", "relative_intensity": null, "raman_active": true, "kinetic_energy": "O 55%, Zr 20%, P 17%"}, {"frequency_cm-1": 133, "symmetry": "B2u (∥ b)", "relative_intensity": 0, "raman_active": false, "kinetic_energy": "O 92%", "motion": "turns PO₄ groups"}, {"frequency_cm-1": 134, "symmetry": "B2g", "relative_intensity": null, "raman_active": true, "kinetic_energy": "O 56%, P 22%", "motion": "shifts PO₄ groups"}, {"frequency_cm-1": 138, "symmetry": "B2u (∥ b)", "relative_intensity": 0, "raman_active": false, "kinetic_energy": "O 53%, Zr 21%, W 19%"}, {"frequency_cm-1": 142, "symmetry": "B3g", "relative_intensity": null, "raman_active": true, "kinetic_energy": "O 71%, Zr 18%"}, {"frequency_cm-1": 142, "symmetry": "B3u (∥ a)", "relative_intensity": 0, "raman_active": false, "kinetic_energy": "O 71%, P 15%"}, {"frequency_cm-1": 144, "symmetry": "Au", "relative_intensity": null, "raman_active": false, "kinetic_energy": "O 59%, Zr 29%"}, {"frequency_cm-1": 153, "symmetry": "B2g", "relative_intensity": null, "raman_active": true, "kinetic_energy": "O 69%, Zr 17%"}, {"frequency_cm-1": 155, "symmetry": "B3g", "relative_intensity": null, "raman_active": true, "kinetic_energy": "O 60%, W 27%"}, {"frequency_cm-1": 157, "symmetry": "B1g", "relative_intensity": null, "raman_active": true, "kinetic_energy": "O 71%"}, {"frequency_cm-1": 157, "symmetry": "Ag", "relative_intensity": null, "raman_active": true, "kinetic_energy": "O 58%, Zr 19%"}, {"frequency_cm-1": 158, "symmetry": "Au", "relative_intensity": null, "raman_active": false, "kinetic_energy": "O 67%, P 24%", "motion": "shifts PO₄ groups"}, {"frequency_cm-1": 166, "symmetry": "B1u (∥ c)", "relative_intensity": 0, "raman_active": false, "kinetic_energy": "O 92%"}, {"frequency_cm-1": 166, "symmetry": "Au", "relative_intensity": null, "raman_active": false, "kinetic_energy": "O 73%, Zr 15%"}, {"frequency_cm-1": 166, "symmetry": "B2u (∥ b)", "relative_intensity": 3, "raman_active": false, "kinetic_energy": "O 66%, P 17%, Zr 17%"}, {"frequency_cm-1": 172, "symmetry": "B2g", "relative_intensity": null, "raman_active": true, "kinetic_energy": "O 94%", "motion": "turns PO₄ groups"}, {"frequency_cm-1": 174, "symmetry": "B1u (∥ c)", "relative_intensity": 1, "raman_active": false, "kinetic_energy": "O 66%, W 18%"}, {"frequency_cm-1": 175, "symmetry": "B3g", "relative_intensity": null, "raman_active": true, "kinetic_energy": "O 66%, Zr 18%"}, {"frequency_cm-1": 183, "symmetry": "B1u (∥ c)", "relative_intensity": 1, "raman_active": false, "kinetic_energy": "O 73%, Zr 20%"}, {"frequency_cm-1": 188, "symmetry": "B3u (∥ a)", "relative_intensity": 0, "raman_active": false, "kinetic_energy": "O 90%"}, {"frequency_cm-1": 190, "symmetry": "Ag", "relative_intensity": null, "raman_active": true, "kinetic_energy": "O 82%", "motion": "turns PO₄ groups"}, {"frequency_cm-1": 193, "symmetry": "B3u (∥ a)", "relative_intensity": 0, "raman_active": false, "kinetic_energy": "O 53%, Zr 31%"}, {"frequency_cm-1": 198, "symmetry": "B2u (∥ b)", "relative_intensity": 3, "raman_active": false, "kinetic_energy": "O 47%, Zr 38%"}, {"frequency_cm-1": 198, "symmetry": "B1u (∥ c)", "relative_intensity": 8, "raman_active": false, "kinetic_energy": "O 67%, Zr 23%"}, {"frequency_cm-1": 202, "symmetry": "B2g", "relative_intensity": null, "raman_active": true, "kinetic_energy": "O 55%, Zr 22%, W 20%"}, {"frequency_cm-1": 203, "symmetry": "B1g", "relative_intensity": null, "raman_active": true, "kinetic_energy": "O 57%, Zr 25%"}, {"frequency_cm-1": 204, "symmetry": "B3g", "relative_intensity": null, "raman_active": true, "kinetic_energy": "O 85%", "motion": "turns PO₄ groups"}, {"frequency_cm-1": 204, "symmetry": "Au", "relative_intensity": null, "raman_active": false, "kinetic_energy": "O 62%, Zr 29%", "motion": "turns PO₄ groups"}, {"frequency_cm-1": 208, "symmetry": "Ag", "relative_intensity": null, "raman_active": true, "kinetic_energy": "O 71%"}, {"frequency_cm-1": 210, "symmetry": "B1u (∥ c)", "relative_intensity": 0, "raman_active": false, "kinetic_energy": "O 88%"}, {"frequency_cm-1": 217, "symmetry": "B3u (∥ a)", "relative_intensity": 0, "raman_active": false, "kinetic_energy": "O 87%", "motion": "turns PO₄ groups"}, {"frequency_cm-1": 221, "symmetry": "Au", "relative_intensity": null, "raman_active": false, "kinetic_energy": "O 76%"}, {"frequency_cm-1": 221, "symmetry": "B2u (∥ b)", "relative_intensity": 0, "raman_active": false, "kinetic_energy": "O 86%"}, {"frequency_cm-1": 222, "symmetry": "B2g", "relative_intensity": null, "raman_active": true, "kinetic_energy": "Zr 78%, O 22%"}, {"frequency_cm-1": 225, "symmetry": "B1g", "relative_intensity": null, "raman_active": true, "kinetic_energy": "Zr 54%, O 39%"}, {"frequency_cm-1": 227, "symmetry": "B3u (∥ a)", "relative_intensity": 0, "raman_active": false, "kinetic_energy": "O 89%"}, {"frequency_cm-1": 227, "symmetry": "B1u (∥ c)", "relative_intensity": 2, "raman_active": false, "kinetic_energy": "O 50%, Zr 44%"}, {"frequency_cm-1": 237, "symmetry": "B3u (∥ a)", "relative_intensity": 0, "raman_active": false, "kinetic_energy": "Zr 54%, O 40%"}, {"frequency_cm-1": 238, "symmetry": "B3g", "relative_intensity": null, "raman_active": true, "kinetic_energy": "Zr 59%, O 37%"}, {"frequency_cm-1": 240, "symmetry": "B2u (∥ b)", "relative_intensity": 7, "raman_active": false, "kinetic_energy": "O 54%, Zr 44%"}, {"frequency_cm-1": 244, "symmetry": "B1g", "relative_intensity": null, "raman_active": true, "kinetic_energy": "O 72%"}, {"frequency_cm-1": 246, "symmetry": "B3g", "relative_intensity": null, "raman_active": true, "kinetic_energy": "O 56%, Zr 25%"}, {"frequency_cm-1": 250, "symmetry": "Ag", "relative_intensity": null, "raman_active": true, "kinetic_energy": "Zr 61%, O 38%"}, {"frequency_cm-1": 265, "symmetry": "Au", "relative_intensity": null, "raman_active": false, "kinetic_energy": "O 54%, Zr 44%"}, {"frequency_cm-1": 266, "symmetry": "B2g", "relative_intensity": null, "raman_active": true, "kinetic_energy": "Zr 56%, O 40%"}, {"frequency_cm-1": 272, "symmetry": "B1g", "relative_intensity": null, "raman_active": true, "kinetic_energy": "O 75%"}, {"frequency_cm-1": 274, "symmetry": "B2u (∥ b)", "relative_intensity": 6, "raman_active": false, "kinetic_energy": "O 61%, Zr 29%"}, {"frequency_cm-1": 275, "symmetry": "B1u (∥ c)", "relative_intensity": 6, "raman_active": false, "kinetic_energy": "O 76%, Zr 18%"}, {"frequency_cm-1": 280, "symmetry": "B3u (∥ a)", "relative_intensity": 8, "raman_active": false, "kinetic_energy": "O 79%"}, {"frequency_cm-1": 283, "symmetry": "B1g", "relative_intensity": null, "raman_active": true, "kinetic_energy": "Zr 52%, O 45%"}, {"frequency_cm-1": 284, "symmetry": "B2u (∥ b)", "relative_intensity": 2, "raman_active": false, "kinetic_energy": "O 75%, Zr 19%"}, {"frequency_cm-1": 287, "symmetry": "B1u (∥ c)", "relative_intensity": 1, "raman_active": false, "kinetic_energy": "O 87%"}, {"frequency_cm-1": 290, "symmetry": "B3g", "relative_intensity": null, "raman_active": true, "kinetic_energy": "O 60%, Zr 35%"}, {"frequency_cm-1": 290, "symmetry": "Ag", "relative_intensity": null, "raman_active": true, "kinetic_energy": "O 86%"}, {"frequency_cm-1": 291, "symmetry": "B3u (∥ a)", "relative_intensity": 32, "raman_active": false, "kinetic_energy": "O 60%, Zr 34%"}, {"frequency_cm-1": 292, "symmetry": "Au", "relative_intensity": null, "raman_active": false, "kinetic_energy": "O 65%, Zr 32%"}, {"frequency_cm-1": 295, "symmetry": "B2g", "relative_intensity": null, "raman_active": true, "kinetic_energy": "O 89%"}, {"frequency_cm-1": 300, "symmetry": "Ag", "relative_intensity": null, "raman_active": true, "kinetic_energy": "O 65%, Zr 28%"}, {"frequency_cm-1": 304, "symmetry": "B1u (∥ c)", "relative_intensity": 4, "raman_active": false, "kinetic_energy": "Zr 46%, O 44%"}, {"frequency_cm-1": 307, "symmetry": "B1g", "relative_intensity": null, "raman_active": true, "kinetic_energy": "O 74%, Zr 18%"}, {"frequency_cm-1": 309, "symmetry": "B3g", "relative_intensity": null, "raman_active": true, "kinetic_energy": "O 78%"}, {"frequency_cm-1": 309, "symmetry": "B2u (∥ b)", "relative_intensity": 14, "raman_active": false, "kinetic_energy": "O 67%, Zr 32%"}, {"frequency_cm-1": 309, "symmetry": "Au", "relative_intensity": null, "raman_active": false, "kinetic_energy": "O 76%, Zr 22%"}, {"frequency_cm-1": 311, "symmetry": "B2g", "relative_intensity": null, "raman_active": true, "kinetic_energy": "O 72%, P 21%", "motion": "shifts PO₄ groups"}, {"frequency_cm-1": 315, "symmetry": "B3u (∥ a)", "relative_intensity": 5, "raman_active": false, "kinetic_energy": "O 75%, Zr 21%"}, {"frequency_cm-1": 315, "symmetry": "Ag", "relative_intensity": null, "raman_active": true, "kinetic_energy": "O 75%, Zr 22%"}, {"frequency_cm-1": 317, "symmetry": "Au", "relative_intensity": null, "raman_active": false, "kinetic_energy": "O 80%"}, {"frequency_cm-1": 320, "symmetry": "B1u (∥ c)", "relative_intensity": 23, "raman_active": false, "kinetic_energy": "O 72%, Zr 23%"}, {"frequency_cm-1": 324, "symmetry": "B3g", "relative_intensity": null, "raman_active": true, "kinetic_energy": "O 88%"}, {"frequency_cm-1": 325, "symmetry": "B2u (∥ b)", "relative_intensity": 9, "raman_active": false, "kinetic_energy": "O 81%"}, {"frequency_cm-1": 325, "symmetry": "Au", "relative_intensity": null, "raman_active": false, "kinetic_energy": "O 89%"}, {"frequency_cm-1": 330, "symmetry": "B2u (∥ b)", "relative_intensity": 0, "raman_active": false, "kinetic_energy": "O 88%"}, {"frequency_cm-1": 334, "symmetry": "B1g", "relative_intensity": null, "raman_active": true, "kinetic_energy": "O 88%"}, {"frequency_cm-1": 335, "symmetry": "B2g", "relative_intensity": null, "raman_active": true, "kinetic_energy": "O 73%, Zr 20%"}, {"frequency_cm-1": 341, "symmetry": "B1g", "relative_intensity": null, "raman_active": true, "kinetic_energy": "O 86%"}, {"frequency_cm-1": 343, "symmetry": "B3g", "relative_intensity": null, "raman_active": true, "kinetic_energy": "O 85%"}, {"frequency_cm-1": 346, "symmetry": "B2g", "relative_intensity": null, "raman_active": true, "kinetic_energy": "O 96%"}, {"frequency_cm-1": 348, "symmetry": "Ag", "relative_intensity": null, "raman_active": true, "kinetic_energy": "O 96%"}, {"frequency_cm-1": 349, "symmetry": "B2u (∥ b)", "relative_intensity": 5, "raman_active": false, "kinetic_energy": "O 89%"}, {"frequency_cm-1": 351, "symmetry": "B1u (∥ c)", "relative_intensity": 0, "raman_active": false, "kinetic_energy": "O 86%"}, {"frequency_cm-1": 354, "symmetry": "Au", "relative_intensity": null, "raman_active": false, "kinetic_energy": "O 94%"}, {"frequency_cm-1": 355, "symmetry": "B3u (∥ a)", "relative_intensity": 0, "raman_active": false, "kinetic_energy": "O 80%"}, {"frequency_cm-1": 356, "symmetry": "Ag", "relative_intensity": null, "raman_active": true, "kinetic_energy": "O 94%"}, {"frequency_cm-1": 371, "symmetry": "B2g", "relative_intensity": null, "raman_active": true, "kinetic_energy": "O 82%, Zr 17%"}, {"frequency_cm-1": 377, "symmetry": "B1u (∥ c)", "relative_intensity": 6, "raman_active": false, "kinetic_energy": "O 97%", "motion": "bends PO₄ groups"}, {"frequency_cm-1": 386, "symmetry": "B3u (∥ a)", "relative_intensity": 0, "raman_active": false, "kinetic_energy": "O 96%", "motion": "bends PO₄ groups"}, {"frequency_cm-1": 394, "symmetry": "Au", "relative_intensity": null, "raman_active": false, "kinetic_energy": "O 96%", "motion": "bends PO₄ groups"}, {"frequency_cm-1": 404, "symmetry": "Ag", "relative_intensity": null, "raman_active": true, "kinetic_energy": "O 98%", "motion": "bends PO₄ groups"}, {"frequency_cm-1": 406, "symmetry": "B2u (∥ b)", "relative_intensity": 0, "raman_active": false, "kinetic_energy": "O 91%", "motion": "bends PO₄ groups"}, {"frequency_cm-1": 409, "symmetry": "B3u (∥ a)", "relative_intensity": 0, "raman_active": false, "kinetic_energy": "O 97%", "motion": "bends PO₄ groups"}, {"frequency_cm-1": 413, "symmetry": "B2g", "relative_intensity": null, "raman_active": true, "kinetic_energy": "O 92%", "motion": "bends PO₄ groups"}, {"frequency_cm-1": 413, "symmetry": "B1g", "relative_intensity": null, "raman_active": true, "kinetic_energy": "O 99%", "motion": "bends PO₄ groups"}, {"frequency_cm-1": 414, "symmetry": "B3g", "relative_intensity": null, "raman_active": true, "kinetic_energy": "O 96%", "motion": "bends PO₄ groups"}, {"frequency_cm-1": 417, "symmetry": "B1u (∥ c)", "relative_intensity": 0, "raman_active": false, "kinetic_energy": "O 87%", "motion": "bends PO₄ groups"}, {"frequency_cm-1": 419, "symmetry": "B3g", "relative_intensity": null, "raman_active": true, "kinetic_energy": "O 98%", "motion": "bends PO₄ groups"}, {"frequency_cm-1": 419, "symmetry": "B2u (∥ b)", "relative_intensity": 0, "raman_active": false, "kinetic_energy": "O 91%", "motion": "bends PO₄ groups"}, {"frequency_cm-1": 420, "symmetry": "Au", "relative_intensity": null, "raman_active": false, "kinetic_energy": "O 96%", "motion": "bends PO₄ groups"}, {"frequency_cm-1": 422, "symmetry": "Ag", "relative_intensity": null, "raman_active": true, "kinetic_energy": "O 96%", "motion": "bends PO₄ groups"}, {"frequency_cm-1": 424, "symmetry": "B1g", "relative_intensity": null, "raman_active": true, "kinetic_energy": "O 92%", "motion": "bends PO₄ groups"}, {"frequency_cm-1": 425, "symmetry": "B2g", "relative_intensity": null, "raman_active": true, "kinetic_energy": "O 98%", "motion": "bends PO₄ groups"}, {"frequency_cm-1": 569, "symmetry": "B1g", "relative_intensity": null, "raman_active": true, "kinetic_energy": "O 55%, P 43%", "motion": "bends PO₄ groups"}, {"frequency_cm-1": 571, "symmetry": "B1u (∥ c)", "relative_intensity": 0, "raman_active": false, "kinetic_energy": "O 53%, P 43%", "motion": "bends PO₄ groups"}, {"frequency_cm-1": 571, "symmetry": "B3g", "relative_intensity": null, "raman_active": true, "kinetic_energy": "O 55%, P 40%", "motion": "bends PO₄ groups"}, {"frequency_cm-1": 572, "symmetry": "Au", "relative_intensity": null, "raman_active": false, "kinetic_energy": "O 57%, P 39%", "motion": "bends PO₄ groups"}, {"frequency_cm-1": 574, "symmetry": "B1u (∥ c)", "relative_intensity": 3, "raman_active": false, "kinetic_energy": "O 57%, P 40%", "motion": "bends PO₄ groups"}, {"frequency_cm-1": 575, "symmetry": "B3u (∥ a)", "relative_intensity": 0, "raman_active": false, "kinetic_energy": "O 55%, P 39%", "motion": "bends PO₄ groups"}, {"frequency_cm-1": 575, "symmetry": "B2u (∥ b)", "relative_intensity": 0, "raman_active": false, "kinetic_energy": "O 55%, P 41%", "motion": "bends PO₄ groups"}, {"frequency_cm-1": 575, "symmetry": "B2g", "relative_intensity": null, "raman_active": true, "kinetic_energy": "O 58%, P 40%", "motion": "bends PO₄ groups"}, {"frequency_cm-1": 578, "symmetry": "Ag", "relative_intensity": null, "raman_active": true, "kinetic_energy": "O 55%, P 39%", "motion": "bends PO₄ groups"}, {"frequency_cm-1": 579, "symmetry": "B3u (∥ a)", "relative_intensity": 0, "raman_active": false, "kinetic_energy": "O 55%, P 38%", "motion": "bends PO₄ groups"}, {"frequency_cm-1": 579, "symmetry": "B1g", "relative_intensity": null, "raman_active": true, "kinetic_energy": "O 58%, P 39%", "motion": "bends PO₄ groups"}, {"frequency_cm-1": 581, "symmetry": "B2u (∥ b)", "relative_intensity": 0, "raman_active": false, "kinetic_energy": "O 60%, P 40%", "motion": "bends PO₄ groups"}, {"frequency_cm-1": 586, "symmetry": "B3g", "relative_intensity": null, "raman_active": true, "kinetic_energy": "O 57%, P 36%", "motion": "bends PO₄ groups"}, {"frequency_cm-1": 590, "symmetry": "B2g", "relative_intensity": null, "raman_active": true, "kinetic_energy": "O 61%, P 34%", "motion": "bends PO₄ groups"}, {"frequency_cm-1": 596, "symmetry": "Au", "relative_intensity": null, "raman_active": false, "kinetic_energy": "O 59%, P 33%", "motion": "bends PO₄ groups"}, {"frequency_cm-1": 600, "symmetry": "Ag", "relative_intensity": null, "raman_active": true, "kinetic_energy": "O 60%, P 32%", "motion": "bends PO₄ groups"}, {"frequency_cm-1": 625, "symmetry": "Ag", "relative_intensity": null, "raman_active": true, "kinetic_energy": "O 64%, P 33%", "motion": "bends PO₄ groups"}, {"frequency_cm-1": 630, "symmetry": "B1u (∥ c)", "relative_intensity": 0, "raman_active": false, "kinetic_energy": "O 63%, P 32%", "motion": "bends PO₄ groups"}, {"frequency_cm-1": 630, "symmetry": "B3u (∥ a)", "relative_intensity": 7, "raman_active": false, "kinetic_energy": "O 63%, P 35%", "motion": "bends PO₄ groups"}, {"frequency_cm-1": 632, "symmetry": "B3g", "relative_intensity": null, "raman_active": true, "kinetic_energy": "O 65%, P 32%", "motion": "bends PO₄ groups"}, {"frequency_cm-1": 635, "symmetry": "Au", "relative_intensity": null, "raman_active": false, "kinetic_energy": "O 64%, P 33%", "motion": "bends PO₄ groups"}, {"frequency_cm-1": 638, "symmetry": "B1g", "relative_intensity": null, "raman_active": true, "kinetic_energy": "O 65%, P 29%", "motion": "bends PO₄ groups"}, {"frequency_cm-1": 643, "symmetry": "B2u (∥ b)", "relative_intensity": 0, "raman_active": false, "kinetic_energy": "O 66%, P 28%", "motion": "bends PO₄ groups"}, {"frequency_cm-1": 652, "symmetry": "B2g", "relative_intensity": null, "raman_active": true, "kinetic_energy": "O 64%, P 29%", "motion": "bends PO₄ groups"}, {"frequency_cm-1": 825, "symmetry": "B1g", "relative_intensity": null, "raman_active": true, "kinetic_energy": "O 89%", "motion": "stretches W–O"}, {"frequency_cm-1": 827, "symmetry": "B3g", "relative_intensity": null, "raman_active": true, "kinetic_energy": "O 89%", "motion": "stretches W–O"}, {"frequency_cm-1": 829, "symmetry": "Ag", "relative_intensity": null, "raman_active": true, "kinetic_energy": "O 88%", "motion": "stretches W–O"}, {"frequency_cm-1": 831, "symmetry": "B1u (∥ c)", "relative_intensity": 53, "raman_active": false, "kinetic_energy": "O 89%", "motion": "stretches W–O"}, {"frequency_cm-1": 832, "symmetry": "B2g", "relative_intensity": null, "raman_active": true, "kinetic_energy": "O 88%", "motion": "stretches W–O"}, {"frequency_cm-1": 832, "symmetry": "B3u (∥ a)", "relative_intensity": 0, "raman_active": false, "kinetic_energy": "O 88%", "motion": "stretches W–O"}, {"frequency_cm-1": 868, "symmetry": "B2u (∥ b)", "relative_intensity": 72, "raman_active": false, "kinetic_energy": "O 86%", "motion": "stretches W–O"}, {"frequency_cm-1": 868, "symmetry": "B3u (∥ a)", "relative_intensity": 18, "raman_active": false, "kinetic_energy": "O 86%", "motion": "stretches W–O"}, {"frequency_cm-1": 869, "symmetry": "B1g", "relative_intensity": null, "raman_active": true, "kinetic_energy": "O 86%", "motion": "stretches W–O"}, {"frequency_cm-1": 874, "symmetry": "B3g", "relative_intensity": null, "raman_active": true, "kinetic_energy": "O 84%", "motion": "stretches W–O"}, {"frequency_cm-1": 874, "symmetry": "Au", "relative_intensity": null, "raman_active": false, "kinetic_energy": "O 86%", "motion": "stretches W–O"}, {"frequency_cm-1": 877, "symmetry": "B1u (∥ c)", "relative_intensity": 9, "raman_active": false, "kinetic_energy": "O 86%", "motion": "stretches W–O"}, {"frequency_cm-1": 997, "symmetry": "Ag", "relative_intensity": null, "raman_active": true, "kinetic_energy": "O 65%, P 35%", "motion": "stretches P–O antisymmetrically"}, {"frequency_cm-1": 999, "symmetry": "B1u (∥ c)", "relative_intensity": 84, "raman_active": false, "kinetic_energy": "O 63%, P 37%", "motion": "stretches P–O antisymmetrically"}, {"frequency_cm-1": 1001, "symmetry": "B2g", "relative_intensity": null, "raman_active": true, "kinetic_energy": "O 65%, P 35%", "motion": "stretches P–O antisymmetrically"}, {"frequency_cm-1": 1001, "symmetry": "B3u (∥ a)", "relative_intensity": 13, "raman_active": false, "kinetic_energy": "O 64%, P 36%", "motion": "stretches P–O antisymmetrically"}, {"frequency_cm-1": 1001, "symmetry": "Au", "relative_intensity": null, "raman_active": false, "kinetic_energy": "O 66%, P 34%", "motion": "stretches P–O antisymmetrically"}, {"frequency_cm-1": 1004, "symmetry": "B1g", "relative_intensity": null, "raman_active": true, "kinetic_energy": "O 61%, P 39%", "motion": "stretches P–O antisymmetrically"}, {"frequency_cm-1": 1005, "symmetry": "Ag", "relative_intensity": null, "raman_active": true, "kinetic_energy": "O 65%, P 35%", "motion": "stretches P–O antisymmetrically"}, {"frequency_cm-1": 1005, "symmetry": "B1u (∥ c)", "relative_intensity": 5, "raman_active": false, "kinetic_energy": "O 63%, P 37%", "motion": "stretches P–O antisymmetrically"}, {"frequency_cm-1": 1007, "symmetry": "B2u (∥ b)", "relative_intensity": 63, "raman_active": false, "kinetic_energy": "O 67%, P 33%", "motion": "stretches P–O antisymmetrically"}, {"frequency_cm-1": 1007, "symmetry": "B3g", "relative_intensity": null, "raman_active": true, "kinetic_energy": "O 62%, P 38%", "motion": "stretches P–O antisymmetrically"}, {"frequency_cm-1": 1010, "symmetry": "B2u (∥ b)", "relative_intensity": 2, "raman_active": false, "kinetic_energy": "O 77%, P 23%", "motion": "stretches P–O antisymmetrically"}, {"frequency_cm-1": 1016, "symmetry": "B2g", "relative_intensity": null, "raman_active": true, "kinetic_energy": "O 82%, P 17%"}, {"frequency_cm-1": 1017, "symmetry": "Au", "relative_intensity": null, "raman_active": false, "kinetic_energy": "O 92%", "motion": "stretches W–O"}, {"frequency_cm-1": 1017, "symmetry": "B3u (∥ a)", "relative_intensity": 100, "raman_active": false, "kinetic_energy": "O 62%, P 38%", "motion": "stretches P–O antisymmetrically"}, {"frequency_cm-1": 1024, "symmetry": "B2u (∥ b)", "relative_intensity": 11, "raman_active": false, "kinetic_energy": "O 82%, P 18%"}, {"frequency_cm-1": 1024, "symmetry": "Ag", "relative_intensity": null, "raman_active": true, "kinetic_energy": "O 87%", "motion": "stretches W–O"}, {"frequency_cm-1": 1024, "symmetry": "Au", "relative_intensity": null, "raman_active": false, "kinetic_energy": "O 65%, P 34%", "motion": "stretches P–O antisymmetrically"}, {"frequency_cm-1": 1025, "symmetry": "B3g", "relative_intensity": null, "raman_active": true, "kinetic_energy": "O 64%, P 36%", "motion": "stretches P–O antisymmetrically"}, {"frequency_cm-1": 1026, "symmetry": "B1g", "relative_intensity": null, "raman_active": true, "kinetic_energy": "O 63%, P 37%", "motion": "stretches P–O antisymmetrically"}, {"frequency_cm-1": 1036, "symmetry": "Ag", "relative_intensity": null, "raman_active": true, "kinetic_energy": "O 69%, P 31%", "motion": "stretches P–O antisymmetrically"}, {"frequency_cm-1": 1040, "symmetry": "B2g", "relative_intensity": null, "raman_active": true, "kinetic_energy": "O 76%, P 24%", "motion": "stretches P–O antisymmetrically"}, {"frequency_cm-1": 1066, "symmetry": "B1g", "relative_intensity": null, "raman_active": true, "kinetic_energy": "O 98%", "motion": "stretches P–O symmetrically"}, {"frequency_cm-1": 1067, "symmetry": "B3g", "relative_intensity": null, "raman_active": true, "kinetic_energy": "O 94%", "motion": "stretches P–O"}, {"frequency_cm-1": 1070, "symmetry": "B3u (∥ a)", "relative_intensity": 6, "raman_active": false, "kinetic_energy": "O 97%", "motion": "stretches P–O symmetrically"}, {"frequency_cm-1": 1072, "symmetry": "Au", "relative_intensity": null, "raman_active": false, "kinetic_energy": "O 96%", "motion": "stretches P–O"}, {"frequency_cm-1": 1073, "symmetry": "B1u (∥ c)", "relative_intensity": 2, "raman_active": false, "kinetic_energy": "O 98%", "motion": "stretches P–O symmetrically"}, {"frequency_cm-1": 1074, "symmetry": "B2u (∥ b)", "relative_intensity": 0, "raman_active": false, "kinetic_energy": "O 97%", "motion": "stretches P–O symmetrically"}, {"frequency_cm-1": 1075, "symmetry": "B2g", "relative_intensity": null, "raman_active": true, "kinetic_energy": "O 97%", "motion": "stretches P–O symmetrically"}, {"frequency_cm-1": 1091, "symmetry": "Ag", "relative_intensity": null, "raman_active": true, "kinetic_energy": "O 99%", "motion": "stretches P–O symmetrically"}, {"frequency_cm-1": 1163, "symmetry": "B3g", "relative_intensity": null, "raman_active": true, "kinetic_energy": "O 72%, P 28%", "motion": "stretches P–O antisymmetrically"}, {"frequency_cm-1": 1172, "symmetry": "Au", "relative_intensity": null, "raman_active": false, "kinetic_energy": "O 70%, P 30%", "motion": "stretches P–O antisymmetrically"}, {"frequency_cm-1": 1173, "symmetry": "B3u (∥ a)", "relative_intensity": 2, "raman_active": false, "kinetic_energy": "O 70%, P 29%", "motion": "stretches P–O antisymmetrically"}, {"frequency_cm-1": 1173, "symmetry": "B2g", "relative_intensity": null, "raman_active": true, "kinetic_energy": "O 67%, P 33%", "motion": "stretches P–O antisymmetrically"}, {"frequency_cm-1": 1182, "symmetry": "B1g", "relative_intensity": null, "raman_active": true, "kinetic_energy": "O 70%, P 30%", "motion": "stretches P–O antisymmetrically"}, {"frequency_cm-1": 1191, "symmetry": "B2u (∥ b)", "relative_intensity": 10, "raman_active": false, "kinetic_energy": "O 68%, P 31%", "motion": "stretches P–O antisymmetrically"}, {"frequency_cm-1": 1191, "symmetry": "B1u (∥ c)", "relative_intensity": 0, "raman_active": false, "kinetic_energy": "O 70%, P 29%", "motion": "stretches P–O antisymmetrically"}]}, "structure": {"cell": {"a": 12.385, "b": 9.23, "c": 9.407}, "sites": [["Zr", "8d", 0.1307, 0.226, 0.0479], ["W", "4c", 0, 0.5384, 0.25], ["P", "8d", 0.1433, 0.1169, 0.3947], ["O", "8d", 0.0279, 0.1698, 0.4168], ["O", "8d", 0.0701, 0.3503, 0.8727], ["O", "8d", 0.0939, 0.4263, 0.1602], ["O", "8d", 0.1517, 0.0449, 0.9289], ["O", "8d", 0.1764, 0.1412, 0.239], ["O", "8d", 0.2192, 0.2008, 0.4935]], "relaxed_in": "r²SCAN", "starting_structure": "a calculated one from the Materials Project"}, "ground_state": {"method": "r²SCAN", "program": "dft", "energy_above_hull_meV_per_atom": 5, "magnetic_order": "none"}, "notes_on_the_results": {"notes": ["The second strongest line, at 999 cm⁻¹, is 84% as strong as the strongest, so a small error could make them change places.", "The Born charges, as means over directions and each element's atoms, are 5.96 for Zr, 4.20 for W, 4.57 for P and −2.10 for O. A line's dipole needn't follow from the mean Born charges, since their principal values run from −4.67 to −0.60 for O."]}, "run_times": {"this_property": ["r²SCAN DFPT Γ-point phonons, permittivity and Born charges with their ground state (68 atoms, 8 k-points, further k-points of its own for the field's response): 4.9 min on 16 vCPUs (AMD EPYC)."]}}